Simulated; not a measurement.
{"property": "hyperfine couplings of a paramagnetic defect, as ESR and ENDOR would see them", "host": "β-Ga₂O₃", "formula": "Ga2O3", "defect": "N on a site of O next to Sn on a site of Ga", "symbol": "N_O–Sn_Ga", "charge": 1, "spin_S": "1/2", "lies_on": "site 2 of Ga's 2 kinds (6 O at a mean 2.00 Å in the crystal) and site 3 of O's 3 kinds (3 Ga at a mean 1.87 Å in the crystal)", "method": "Every coupling is calculated by DFT, and not measured, in the plane-wave PAW program VASP 6.6.1 (a patched build), with the tensors as in Szász, Hornos, Marsman and Gali (Phys. Rev. B 88, 075202). Each is under its method's name: the screened hybrid HSE06; DD-PBE0, an unscreened hybrid with a share of 1/ε∞ = 0.265 of exact exchange (with ε∞ from r²SCAN in our DFT code); the meta-GGA r²SCAN; or the GGA PBEsol. With less exact exchange a trapped carrier tends to spread further. The cell has 170 sites, on r²SCAN's lattice from our DFT code, with the Γ point alone, a cutoff of 405 eV and the PAW files Ga_d_GW, N, O and Sn_d_GW. The starting structure and the spin came from an earlier search over sites, shapes and spins, in r²SCAN and HSE06 in our DFT code. HSE06 relaxed it at that spin, aiming at forces under 0.05 eV/Å. Each method was then made self-consistent at that one structure and spin, from HSE06's orbitals. The contact term includes VASP's perturbative term for the core's polarisation at N and O, which VASP finds with a GGA's potential in every method. It leaves out the frozen core's polarisation at Ga and Sn. The calculation is scalar-relativistic, with no spin–orbit coupling, and so has no g shift and no orbital term. It has no vibrations either. Nuclear spins, moments and abundances are from EasySpin's table, after Stone (IAEA INDC(NDS)-0658 and 0650).", "lab_check": "For nuclei other than transition-metal guests' own, the method passed its check against 73 measured couplings of 45 centres: HSE06's median error in a coupling's size was 7%, with 65 within 30%. DD-PBE0's was 7%, r²SCAN's 10% and PBEsol's 19%. HSE06's median error in 16 measured quadrupole couplings' sizes was 8%, and 58 of 71 centres had the point group of their source's model. Signs weren't checked, and many of the measured values were read from abstracts or from others' tables. Another 8 measured centres have no finished calculation.", "known_error": "In tests in HSE06 on a few centres, the largest coupling of the atom with the most spin changed by up to 7% in a cell twice as large (5 centres, in SiC, AlN, Si₃N₄ and HfO₂), by up to 3% with a higher cutoff and finer grids (9 centres), and by under 1% when relaxed further (10). In the first two of those tests, weaker couplings changed by up to 11% and 6%. All of those were at the Γ point. For five more centres in smaller cells of InGaZnO₄, In₂O₃ and ZnO, three of them at a mean-value point, the higher cutoff and finer grids changed none by over 4%. In narrower gaps the spin reaches further, and the errors are larger: for Se⁺ in Si, in PBEsol, 512 sites on a mesh changed the nearest Si's coupling by about 20%, and a weaker one by over a factor of two. Each PAW file was tested on a few small radicals or free ions, against all-electron X2C in PySCF in the same functional, with the coupling's operator by our own code. Each isotope below has VASP's error in a for the worst test with s-like spin, and for the worst with pure p or d spin, whose a comes from polarisation alone, where there was such a test. Those errors are percentages of the all-electron HSE06 value, and a positive one lies on the side away from zero. With p or d spin, much of r²SCAN's and PBEsol's difference from HSE06 in a is this error in the core's treatment, so b and the atoms' spins compare the functionals more fairly. The field gradients weren't tested in that way. Quadrupole couplings of B, Zn, Ga, Ge and In may be somewhat off. Searching 61 defects again, with three times the random moves, found a lower state at 7 of their 183 stable charges (4%).", "definitions": "Couplings are for H = S·A·I, with the state's whole spin S, and include the sign of the isotope's magnetic moment. The isotropic part a is the contact term. The axial part b is half of the dipolar principal value of largest size, so an axial tensor has a + 2b along its axis and a − b across it. At g = 2, 28.0 MHz splits a line by 1 mT. Vzz is the electric field gradient's principal value of largest size, and η is |Vxx − Vyy|/|Vzz|. In the methods other than HSE06, b and Vzz are from the principal values whose axes lie nearest to HSE06's. An atom's spin is the net spin, in electrons, of all the space that is nearer to it than to any other atom, so a vacancy's is shared among its neighbours. The parts by angular momentum are those within its PAW sphere, which misses much of a diffuse orbital and can take in some of a neighbour's. Places are in Å from the defect's middle. They and the axes are in the Cartesian frame of the primitive cell below. A small v is a vacancy.", "structure_in_HSE06": {"in_words": "One N lies on a 3-fold site of O, with 2 Ga at 1.89 Å and 1 Sn at 2.05 Å. One Sn lies on a 6-fold site of Ga, with 5 O at 2.03 to 2.11 Å and 1 N at 2.05 Å. Those two atoms are 2.05 Å apart.", "atoms_as_element_x_y_z_spin": ["N -1.01 0.00 -0.17 0.88", "Sn 1.01 0.00 0.17 0.00", "Ga -1.99 -1.59 -0.47 0.00", "Ga -1.99 1.59 -0.47 0.00", "O 1.36 -1.60 -1.03 0.00", "O 1.36 1.60 -1.03 0.00", "O 2.95 0.00 0.84 0.00", "O 0.85 -1.55 1.60 0.00", "O 0.84 1.55 1.60 0.00", "O -1.47 0.00 2.45 0.06"]}, "spin_on_all_atoms_by_element": {"HSE06": {"Ga": -0.01, "N": 0.88, "O": 0.13, "Sn": 0.0}, "DD-PBE0": {"Ga": -0.01, "N": 0.88, "O": 0.13, "Sn": 0.0}, "r²SCAN": {"Ga": -0.01, "N": 0.86, "O": 0.16, "Sn": 0.0}, "PBEsol": {"Ga": 0.0, "N": 0.78, "O": 0.23, "Sn": 0.0}}, "isotopes": {"¹¹⁹Sn": {"I": "1/2", "γ/2π_MHz/T": -15.966, "natural_abundance_percent": 8.59, "tests_on_radicals": {"with s-like spin": {"all_electron_a_in_HSE06_MHz": -4108, "VASP's_error_percent": {"HSE06": -2, "r²SCAN": -3, "PBEsol": 4}}, "with pure p spin": {"all_electron_a_in_HSE06_MHz": -1134, "VASP's_error_percent": {"HSE06": -9, "r²SCAN": -22, "PBEsol": 8}}, "VASP's_error_in_b_in_HSE06_percent": 0}}, "¹⁴N": {"I": "1", "γ/2π_MHz/T": 3.078, "Q_barn": 0.02044, "natural_abundance_percent": 99.632, "tests_on_radicals": {"with s-like spin": {"all_electron_a_in_HSE06_MHz": 127, "VASP's_error_percent": {"HSE06": 2, "r²SCAN": 13, "PBEsol": 5}}, "with pure p spin": {"all_electron_a_in_HSE06_MHz": 26.2, "VASP's_error_percent": {"HSE06": 6, "r²SCAN": 67, "PBEsol": 22}}, "VASP's_error_in_b_in_HSE06_percent": 3}}, "⁶⁹Ga": {"I": "3/2", "γ/2π_MHz/T": 10.248, "Q_barn": 0.171, "natural_abundance_percent": 60.108, "tests_on_radicals": {"with s-like spin": {"all_electron_a_in_HSE06_MHz": 1783, "VASP's_error_percent": {"HSE06": -1, "r²SCAN": -3, "PBEsol": 0}}, "with pure p spin": {"all_electron_a_in_HSE06_MHz": -310, "VASP's_error_percent": {"HSE06": 22, "r²SCAN": 31, "PBEsol": 5}}, "VASP's_error_in_b_in_HSE06_percent": -2}}, "¹⁷O": {"I": "5/2", "γ/2π_MHz/T": -5.774, "Q_barn": -0.0256, "natural_abundance_percent": 0.038, "tests_on_radicals": {"with s-like spin": {"all_electron_a_in_HSE06_MHz": -275, "VASP's_error_percent": {"HSE06": 3, "r²SCAN": 15, "PBEsol": 6}}, "with pure p spin": {"all_electron_a_in_HSE06_MHz": -58.8, "VASP's_error_percent": {"HSE06": 5, "r²SCAN": 69, "PBEsol": 19}}, "VASP's_error_in_b_in_HSE06_percent": 2}}}, "about_the_shells": "No symmetry was imposed on the runs. The approximate point group has those of the crystal's operations that keep the nearby atoms within 0.07 Å (0.2 Å in a flexible network, if its bonds match), and the main spins and their couplings within 15%, in HSE06 or on a mesh if one was run. Spins and tensors are averaged over it, since the supercell and its k-point often have less symmetry than the defect. Where they split like nuclei by more than that, the group found is too low. A shell is the nuclei of one element that lie about as far from the defect's middle and whose principal values match within about 5% of the largest, by symmetry or by chance. Its values are their mean, and its place, neighbours and axis are those of one of them. Only the defect's own atoms, those with the most spin and the most strongly coupled are given, and none that lies nearly as close to the defect's image in the next cell. The values are for one frozen structure, whose spin can be gathered on fewer atoms than ESR finds. A real centre that hops or tunnels between like distortions shows their average, and one on another of the host's sites may differ.", "approximate_point_group": "Cs", "shells": [{"nucleus": "¹¹⁹Sn", "count": 1, "role": "the defect's own", "place_Å": "1.01 0.00 0.17", "from_the_nearest_atom_with_the_most_spin_Å": 2.05, "neighbours": "5 O at 2.03 to 2.11 Å and 1 N at 2.05 Å", "spin_on_each_atom": {"HSE06": -0.003, "DD-PBE0": -0.003, "r²SCAN": -0.004, "PBEsol": -0.002}, "spin_in_its_sphere_in_HSE06": {"s": -0.007, "p": -0.008, "d": 0.004, "f": 0.005}, "isotropic_a_MHz": {"HSE06": 340, "DD-PBE0": 341, "r²SCAN": 368, "PBEsol": 317}, "axial_b_MHz": {"HSE06": 10.1, "DD-PBE0": 10.3, "r²SCAN": 10.9, "PBEsol": 7.77}, "principal_values_in_HSE06_MHz": [360, 335, 326], "axis_of_b_in_HSE06": "1.00 0.00 0.05"}, {"nucleus": "¹⁴N", "count": 1, "role": "the defect's own and the one with the most spin in HSE06", "place_Å": "-1.01 0.00 -0.17", "neighbours": "2 Ga at 1.89 Å and 1 Sn at 2.05 Å", "spin_on_each_atom": {"HSE06": 0.878, "DD-PBE0": 0.882, "r²SCAN": 0.856, "PBEsol": 0.777}, "spin_in_its_sphere_in_HSE06": {"s": 0.023, "p": 0.572}, "isotropic_a_MHz": {"HSE06": 34.3, "DD-PBE0": 34.6, "r²SCAN": 61.4, "PBEsol": 25.3}, "core's_part_of_a_in_HSE06_MHz": -41.8, "axial_b_MHz": {"HSE06": 41.2, "DD-PBE0": 41.4, "r²SCAN": 40.8, "PBEsol": 36.5}, "principal_values_in_HSE06_MHz": [117, -7.17, -6.64], "axis_of_b_in_HSE06": "-0.22 0.00 0.98", "quadrupole_coupling_eQVzz/h_MHz": {"HSE06": 4.12, "DD-PBE0": 4.16, "r²SCAN": 3.9, "PBEsol": 3.27}, "η_in_HSE06": 0.23}, {"nucleus": "⁶⁹Ga", "count": 2, "place_Å": "-1.99 -1.59 -0.47", "from_the_nearest_atom_with_the_most_spin_Å": 1.89, "neighbours": "3 O at 1.82 to 1.85 Å and 1 N at 1.89 Å", "spin_on_each_atom": {"HSE06": -0.002, "DD-PBE0": -0.002, "r²SCAN": -0.004, "PBEsol": 0.0}, "spin_in_its_sphere_in_HSE06": {"s": -0.006, "p": -0.01, "d": 0.008}, "isotropic_a_MHz": {"HSE06": -106, "DD-PBE0": -107, "r²SCAN": -112, "PBEsol": -94.9}, "axial_b_MHz": {"HSE06": 2.33, "DD-PBE0": 2.36, "r²SCAN": 2.54, "PBEsol": 2.17}, "principal_values_in_HSE06_MHz": [-110, -107, -102], "axis_of_b_in_HSE06": "-0.29 -0.09 0.95", "quadrupole_coupling_eQVzz/h_MHz": {"HSE06": 15.6, "DD-PBE0": 15.6, "r²SCAN": 15.4, "PBEsol": 15.6}, "η_in_HSE06": 0.71}, {"nucleus": "¹⁷O", "count": 1, "place_Å": "-1.47 0.00 2.45", "from_the_nearest_atom_with_the_most_spin_Å": 2.66, "neighbours": "3 Ga at 1.85 to 1.98 Å", "spin_on_each_atom": {"HSE06": 0.059, "DD-PBE0": 0.058, "r²SCAN": 0.07, "PBEsol": 0.097}, "spin_in_its_sphere_in_HSE06": {"s": 0.003, "p": 0.051}, "isotropic_a_MHz": {"HSE06": -23.3, "DD-PBE0": -23.5, "r²SCAN": -26.7, "PBEsol": -20.5}, "core's_part_of_a_in_HSE06_MHz": 8.57, "axial_b_MHz": {"HSE06": -10.5, "DD-PBE0": -10.2, "r²SCAN": -12.3, "PBEsol": -15.8}, "principal_values_in_HSE06_MHz": [-44.2, -12.9, -12.8], "axis_of_b_in_HSE06": "-0.21 0.00 0.98", "quadrupole_coupling_eQVzz/h_MHz": {"HSE06": 5.23, "DD-PBE0": 5.25, "r²SCAN": 4.91, "PBEsol": 4.48}, "η_in_HSE06": 0.01}, {"nucleus": "¹⁷O", "count": 1, "place_Å": "-0.13 0.00 -2.94", "from_the_nearest_atom_with_the_most_spin_Å": 2.91, "neighbours": "3 Ga at 1.84 to 1.97 Å", "spin_on_each_atom": {"HSE06": 0.029, "DD-PBE0": 0.029, "r²SCAN": 0.035, "PBEsol": 0.049}, "spin_in_its_sphere_in_HSE06": {"s": 0.001, "p": 0.025}, "isotropic_a_MHz": {"HSE06": -6.55, "DD-PBE0": -6.67, "r²SCAN": -8.04, "PBEsol": -4.49}, "core's_part_of_a_in_HSE06_MHz": 4.29, "axial_b_MHz": {"HSE06": -5.31, "DD-PBE0": -5.21, "r²SCAN": -6.43, "PBEsol": -8.09}, "principal_values_in_HSE06_MHz": [-17.2, -1.25, -1.22], "axis_of_b_in_HSE06": "-0.24 0.00 0.97", "quadrupole_coupling_eQVzz/h_MHz": {"HSE06": 5.97, "DD-PBE0": 5.97, "r²SCAN": 5.73, "PBEsol": 5.58}, "η_in_HSE06": 0.03}, {"nucleus": "⁶⁹Ga", "count": 2, "place_Å": "-0.54 1.54 2.89", "from_the_nearest_atom_with_the_most_spin_Å": 3.46, "neighbours": "4 O at 1.82 to 1.89 Å", "spin_on_each_atom": {"HSE06": -0.001, "DD-PBE0": -0.001, "r²SCAN": -0.001, "PBEsol": -0.001}, "spin_in_its_sphere_in_HSE06": {"p": -0.001}, "isotropic_a_MHz": {"HSE06": -7.38, "DD-PBE0": -7.2, "r²SCAN": -9.41, "PBEsol": -10.9}, "axial_b_MHz": {"HSE06": 0.35, "DD-PBE0": 0.35, "r²SCAN": 0.39, "PBEsol": 0.42}, "principal_values_in_HSE06_MHz": [-7.82, -7.64, -6.68], "axis_of_b_in_HSE06": "-0.06 0.33 0.94", "quadrupole_coupling_eQVzz/h_MHz": {"HSE06": 20.6, "DD-PBE0": 20.6, "r²SCAN": 19.9, "PBEsol": 19.7}, "η_in_HSE06": 0.5}, {"nucleus": "¹⁷O", "count": 2, "place_Å": "-2.40 -1.54 -2.25", "from_the_nearest_atom_with_the_most_spin_Å": 2.93, "neighbours": "3 Ga at 1.82 to 1.95 Å", "spin_on_each_atom": {"HSE06": 0.011, "DD-PBE0": 0.011, "r²SCAN": 0.013, "PBEsol": 0.016}, "spin_in_its_sphere_in_HSE06": {"p": 0.01}, "isotropic_a_MHz": {"HSE06": -1.19, "DD-PBE0": -1.26, "r²SCAN": -1.29, "PBEsol": -0.03}, "core's_part_of_a_in_HSE06_MHz": 1.73, "axial_b_MHz": {"HSE06": -2.38, "DD-PBE0": -2.34, "r²SCAN": -2.66, "PBEsol": -2.95}, "principal_values_in_HSE06_MHz": [-5.95, 1.25, 1.13], "axis_of_b_in_HSE06": "0.62 0.39 0.68", "quadrupole_coupling_eQVzz/h_MHz": {"HSE06": 5.25, "DD-PBE0": 5.24, "r²SCAN": 5.08, "PBEsol": 5.16}, "η_in_HSE06": 0.39}, {"nucleus": "⁶⁹Ga", "count": 1, "place_Å": "-3.43 0.00 2.25", "from_the_nearest_atom_with_the_most_spin_Å": 3.42, "neighbours": "6 O at 1.93 to 2.09 Å", "spin_on_each_atom": {"HSE06": -0.001, "DD-PBE0": -0.001, "r²SCAN": -0.001, "PBEsol": -0.001}, "spin_in_its_sphere_in_HSE06": {"p": -0.001}, "isotropic_a_MHz": {"HSE06": -5.36, "DD-PBE0": -5.25, "r²SCAN": -6.44, "PBEsol": -7.54}, "axial_b_MHz": {"HSE06": 0.38, "DD-PBE0": 0.38, "r²SCAN": 0.38, "PBEsol": 0.34}, "principal_values_in_HSE06_MHz": [-5.75, -5.74, -4.6], "axis_of_b_in_HSE06": "-0.65 0.00 0.76", "quadrupole_coupling_eQVzz/h_MHz": {"HSE06": 9.74, "DD-PBE0": 9.78, "r²SCAN": 9.4, "PBEsol": 9.36}, "η_in_HSE06": 0.85}], "agreement_between_methods": {"about": "Each is against HSE06. The overlap is 1 − Σ|s − s′|/Σ(|s| + |s′|) over all atoms, and is 1 where their spins are the same. The counts and the mean are over the shells above that have a principal value of 5 MHz or more in HSE06, and the mean is of the changes' sizes, in the principal value whose axis lies nearest to that of HSE06's largest. DD-PBE0 has nearly HSE06's share of exact exchange in this host, so their agreement is little test.", "DD-PBE0": {"overlap_of_the_atoms'_spins": 1.0, "shells_with_the_same_sign_of_a": "8 of 8", "same_strongest_shell": true, "mean_change_in_the_largest_principal_value_percent": 1}, "r²SCAN": {"overlap_of_the_atoms'_spins": 0.97, "shells_with_the_same_sign_of_a": "8 of 8", "same_strongest_shell": true, "mean_change_in_the_largest_principal_value_percent": 16}, "PBEsol": {"overlap_of_the_atoms'_spins": 0.9, "shells_with_the_same_sign_of_a": "8 of 8", "same_strongest_shell": true, "mean_change_in_the_largest_principal_value_percent": 19}}, "host_crystal": {"space_group": "C2/m", "primitive_cell_Å": ["0.0000 3.0398 0.0000", "-1.3888 0.0000 5.6410", "6.1283 -1.5199 0.0022"], "supercell_matrix": [[-2, -2, -1], [-4, 1, 0], [1, -1, -2]], "nearest_image_Å": 12.6}, "run_times": ["a rough start in PBEsol or PBEsol+U, an HSE06 relaxation, and the couplings in HSE06 and then in the three other methods, in VASP (170 atoms): 8,191 s on 32 vCPUs (AMD EPYC)."]}